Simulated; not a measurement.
{"formula": "Zr4BiSb", "space_group": "I4mm", "property": "Bader charges", "method": {"name": "r²SCAN, with Bader's analysis of the density", "program": "our DFT code", "known_error": "In our tests on over 100 crystals, our DFT code's and VASP's mean charges of an element differed by 0.01 e in the median, and by about 0.3 e at most, in perchlorates, where our DFT code's match a calculation with all the electrons."}, "notes": ["Sites are numbered by element in the order of the structure's list, and are given only where an element's atoms differ by 0.05 e or more.", "A Bader charge is not an oxidation state: in a salt it's usually smaller, and in an alloy it also counts how the atoms share the space.", "Our own script averages the atoms' charges, and gives any maximum of the density on a bond between two like atoms of a non-metal or metalloid to those atoms.", "Electrons between the atoms, as in an electride, count as an atom's unless the density has a maximum there.", "The values leave out spin–orbit coupling."], "structure": {"cell": {"a": 4.169, "c": 16.069}, "sites": [["Zr", "2a", 0, 0, 0], ["Zr", "2a", 0, 0, 0.3528], ["Zr", "4b", 0, 0.5, 0.1712], ["Bi", "2a", 0, 0, 0.813], ["Sb", "2a", 0, 0, 0.5352]], "relaxed_in": "r²SCAN", "starting_structure": "a calculated one from the Open Quantum Materials Database"}, "values": {"mean_charges_e": {"Zr": 0.89, "Bi": -1.71, "Sb": -1.84}, "charges_of_unlike_sites_e": {"Zr1": 1.14, "Zr2": 1.14, "Zr3": 0.63}, "mean_basin_volumes_Å3": {"Zr": 18.6, "Bi": 33.2, "Sb": 32.0}}, "ground_state": {"method": "r²SCAN", "program": "our DFT code", "energy_above_hull_meV_per_atom": 0, "magnetic_order": "none"}, "run_times": {"this_property": ["Our DFT code, r²SCAN single point with Bader charges (6 atoms, 675 k-points): 23 s on 4 vCPUs (AMD EPYC)."]}}